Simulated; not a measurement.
{"formula": "La3Y2Mg", "space_group": "P4/mmm", "property": "magnetic moments under pressure", "method": {"name": "r²SCAN, from cells of slightly less and more volume with the shape and atoms relaxed, at 0 K", "program": "dft", "known_error": "In our tests of r²SCAN on three strongly magnetic metals, the net moment's fall with pressure was within 12% of the measured one in two of them, but three times too small in YFe₂, and in 29 crystals whose d ln m/d ln V was 1 or more, another meta-GGA found no magnetic order in half, and typically differed by a factor of two in the rest."}, "notes": ["The remaining notes are on the crystal's structure and ground state.", "r²SCAN can give a metal moments that are too large, or that the real one lacks, and can choose the wrong order."], "caution": "Some of these results are doubtful; see the notes after them.", "values": {"log_moment_slope_with_log_volume": 1.81, "hydrostatic_bulk_modulus_GPa": 31.4}, "structure": {"cell": {"a": 3.849, "c": 14.043}, "sites": [["La", "1a", 0, 0, 0], ["La", "2g", 0, 0, 0.3525], ["Y", "2h", 0.5, 0.5, 0.1738], ["Mg", "1d", 0.5, 0.5, 0.5]], "relaxed_in": "r²SCAN", "starting_structure": "a calculated one from the Alexandria database"}, "ground_state": {"method": "r²SCAN", "program": "dft", "energy_above_hull_meV_per_atom": 38, "magnetic_order": "ferromagnetic"}, "notes_on_the_results": {"notes": ["With 2% less and more volume (steps of 0.02 in ln V), and the shape and atoms relaxed, in the same magnetic order, the pressure changes by +0.64 and −0.61 GPa, which is a bulk modulus of 31.4 GPa. Each 1% of volume changes a by 0.32% and c by 0.37%.", "The integral of the spin density's size, which is 0.51 μB per atom, changes by −3.97% when squeezed and by +3.29% when stretched, so d ln m/d ln V is 1.81. The net moment changes by −0.016 and +0.009 μB per formula unit.", "Its elastic constants didn't settle whether the structure is mechanically stable, and these results are for it with its symmetry kept.", "The remaining notes are on the crystal's structure and ground state.", "In its magnetic order, a distortion shifts atoms by up to 0.04 Å, which is averaged out in the structure that is given."]}, "run_times": {"this_property": ["r²SCAN relaxation in a fixed cell, 5 runs (6 atoms, 486 k-points, spin-polarised): from 30 s (1 step) to 50 s (3 steps) on 16 vCPUs (AMD EPYC), summing to 3.2 min."]}}